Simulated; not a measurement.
{"formula": "SrSb", "space_group": "P-62m", "property": "band gap", "method": {"name": "HSE06, without phonons or spin–orbit coupling, but for the values that name the coupling", "program": "dft"}, "notes": ["The change that spin–orbit coupling makes to the gap is from HSE06 made self-consistent with it.", "The gap with the coupling is the one to compare with measurement.", "In our tests on 16 gaps under 4 eV, HSE06 with the coupling was 0.2 eV narrower than measured on average, and it can be 1 eV narrower in an ionic crystal."], "caution": "The crystal's structure or ground state is in some doubt; see the notes after the results.", "structure": {"cell": {"a": 8.823, "c": 6.603}, "sites": [["Sr", "3f", 0.3182, 0, 0], ["Sr", "3g", 0.6519, 0, 0.5], ["Sb", "2e", 0, 0, 0.2812], ["Sb", "4h", "1/3", "2/3", 0.2236]], "relaxed_in": "r²SCAN+rVV10", "starting_structure": "a calculated one, made by putting other elements into a structure from the Materials Project or the Crystallography Open Database and relaxing it with the learned potential PET-OMat"}, "values": {"band_gap_eV": 0.31, "gap_type": "indirect", "valence_top_at": "Γ", "conduction_bottom_at": "A", "least_direct_gap_eV": 1.36, "least_direct_gap_at": "A", "band_gap_with_spin_orbit_eV": 0.11, "least_direct_gap_with_spin_orbit_eV": 1.21}, "ground_state": {"method": "r²SCAN+rVV10", "program": "dft", "energy_above_hull_meV_per_atom": 0, "band_gap_eV": 0.0, "band_gap_with_spin_orbit_eV": 0.0, "magnetic_order": "none"}, "notes_on_the_results": {"notes": ["The remaining notes are on the crystal's structure and ground state.", "The ground state's bands, in r²SCAN+rVV10, touch or overlap only slightly, and that functional can close a real gap.", "Spin–orbit coupling takes the ground state's density of states at the Fermi level from 0.03 to 0.05 per eV per atom."], "on_the_method": {"known_error": "In our tests on 27 semiconductors to which it gave under 1 eV, HSE06 missed the measured gap by 0.2 eV on average."}}, "run_times": {"this_property": ["HSE06 single point with band energies, 2 runs (12 atoms, bands at 1 k-point): 21 s (12 k-points) and 45 s (36 k-points) on 16 vCPUs (AMD EPYC).", "HSE06+SOC single point with band energies (12 atoms, 12 k-points, bands at 1 k-point): 71 s on 32 vCPUs (AMD EPYC).", "Together these used 55 vCPU-minutes."]}}